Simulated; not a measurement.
{"formula": "Y2RhGeSi", "space_group": "C2/m", "property": "magnetic moments under pressure", "method": {"name": "r²SCAN, from cells of slightly less and more volume with the shape and atoms relaxed, at 0 K", "program": "dft", "known_error": "In our tests of r²SCAN on three strongly magnetic metals, the net moment's fall with pressure was within 12% of the measured one in two of them, but three times too small in YFe₂, and in 29 crystals whose d ln m/d ln V was 1 or more, another meta-GGA found no magnetic order in half, and typically differed by a factor of two in the rest."}, "notes": ["The remaining notes are on the crystal's structure and ground state.", "r²SCAN can give a metal moments that are too large, or that the real one lacks, and can choose the wrong order."], "values": {"log_moment_slope_with_log_volume": -1.05, "hydrostatic_bulk_modulus_GPa": 104}, "structure": {"cell": {"a": 10.651, "b": 4.21, "c": 10.175, "beta": 118.64}, "sites": [["Y", "4i", 0.0018, 0, 0.1739], ["Y", "4i", 0.1845, 0, 0.6078], ["Rh", "4i", 0.2672, 0, 0.1155], ["Ge", "4i", 0.4857, 0, 0.6249], ["Si", "4i", 0.3569, 0, 0.9344]], "relaxed_in": "r²SCAN", "starting_structure": "a calculated one from the Open Quantum Materials Database"}, "ground_state": {"method": "r²SCAN", "program": "dft", "energy_above_hull_meV_per_atom": 24, "magnetic_order": "ferromagnetic"}, "notes_on_the_results": {"notes": ["With 2% less and more volume (steps of 0.02 in ln V), and the shape and atoms relaxed, in the same magnetic order, the pressure changes by +2.19 and −1.99 GPa, which is a bulk modulus of 104 GPa. Each 1% of volume changes a by 0.36%, b by 0.27% and c by 0.36%, and the angles too.", "The integral of the spin density's size, which is 0.13 μB per atom, changes by +1.86% when squeezed and by −2.33% when stretched, so d ln m/d ln V is −1.05. The net moment changes by +0.012 and −0.015 μB per formula unit."]}, "run_times": {"this_property": ["r²SCAN relaxation in a fixed cell, 7 runs (10 atoms, 480 k-points, spin-polarised): from 50 s (3 steps) to 78 s (5 steps) on 16 vCPUs (AMD EPYC), summing to 7.3 min."]}}